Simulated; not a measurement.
{"formula": "NdMg", "space_group": "Pm-3m", "property": "optical response and colour of a metal", "method": {"name": "r²SCAN", "program": "our DFT code", "known_error": "In our tests on 21 metals, its reflectance near 633 nm missed the measured one by 4 percentage points in the median, but by 19 to 28 in copper, TiN and AuAl₂, and in an earlier test by 38 in VN."}, "notes": ["The spectrum is that of independent particles, without local fields or spin–orbit coupling. The free electrons' damping isn't calculated, but taken as 0.1 eV. The transitions between bands are smeared by 0.1 eV, and their lifetimes, which would smooth peaks and dips, are left out.", "A reflectance is a flat surface's at normal incidence, and the colour is that of its mirror reflection in daylight. They and ε are means over polarisations. The film is free-standing and has that mean ε, and the sunlight is AM1.5G. The sphere is far smaller than the wavelength, and a value for a range is a mean over photon energy. The dip is the lowest clear local minimum from 390 to 750 nm, and its place is only rough.", "The 4f electrons of Nd are held in the core, so every transition from or to them is missing.", "The lowest plasmon is taken as the first energy at which ε₁ rises through zero with an ε₂ under 2, or under 5 if that zero is sharp. The strongest peak of energy loss can lie far higher. Over 8 eV ε₁ often grazes zero, so the plasmon can be many eV wide, and another zero could have counted. Its energy hasn't been tested against measurement.", "The remaining notes are on the crystal's structure and ground state.", "Nd is calculated as trivalent, with its 4f electrons held in the core, so their moment and levels are left out. Its PAW file is pslibrary's, regenerated with an added f projector that was set by agreement with VASP."], "caution": "The crystal's structure or ground state is in some doubt; see the notes after the results.", "structure": {"cell": {"a": 3.894}, "sites": [["Nd", "1a", 0, 0, 0], ["Mg", "1b", 0.5, 0.5, 0.5]], "relaxed_in": "r²SCAN", "starting_structure": "a measured one from the Crystallography Open Database"}, "values": {"unscreened_plasma_energy_of_free_electrons_eV": 3.43, "lowest_plasmon_eV": 11.04, "interband_onset_eV": null, "reflectance_percent": {"450 nm": 56, "550 nm": 60, "633 nm": 61, "650 nm": 60}, "permittivity_at_633_nm": {"ε1": -5.5, "ε2": 24}, "dip_in_reflectance": {"wavelength_nm": 400, "reflectance_percent": 51}, "interband_ε2": {"0.5 eV": 24, "0.75 eV": 28, "1 eV": 29, "1.25 eV": 31, "1.5 eV": 29, "2 eV": 23, "3 eV": 9.5, "5 eV": 6.3}, "plasmonic_quality_−ε1/ε2_at_633_nm": 0.23, "colour_CIELAB": {"L*": 82, "a*": 0, "b*": 4, "C*": 4}, "sunlight_absorbed_by_an_opaque_piece_percent": 41, "daylight_through_a_10_nm_film_percent": 24, "absorption_of_a_small_sphere_in_water_um2_per_um3": {"400 to 700 nm": 19, "700 to 1350 nm": 4.8}, "mean_interband_ε2_from_800_to_2500_nm": 29}, "ground_state": {"method": "r²SCAN", "program": "our DFT code", "energy_above_hull_meV_per_atom": 0, "magnetic_order_without_4f_moments": "none"}, "notes_on_the_results": {"notes": ["The mean ε₁ first rises through zero at 0.59 eV, but with an ε₂ of 32 that is too damped to count as a plasmon. The lowest zero that is sharp, or has little loss, is the plasmon at 11.04 eV.", "Up to 8 eV, the mean ε₂ of the transitions between bands has local peaks of 34 at 1.4 eV and 6.3 at 5.0 eV. It is already over 1 at 0.3 eV, the lowest energy that is looked at, so no onset is given. A clear window, in which it stays under 1 just above the plasmon, is looked for only where the plasmon lies under 5 eV.", "Between 0.5 and 5 eV, a small sphere of it in water absorbs with its most prominent peak at 4.48 eV, where its cross-section for each volume is 135 μm² per μm³ and ε is −2.6 + 3.3i. The sphere's plasmon needs ε₁ near −3.5 and a small ε₂.", "The remaining notes are on the crystal's structure and ground state.", "Learned potentials relaxed some other structures of this formula and put them higher, and DFT didn't calculate them, so one may still be lower."]}, "run_times": {"this_property": ["Our DFT code, r²SCAN single point with independent-particle optics (2 atoms, 11×11×11 k-mesh, 22 empty bands): 17 s on 4 vCPUs (AMD EPYC)."]}}